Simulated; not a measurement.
{"film": "amorphous In–Mg–Zn oxide (In:Mg:Zn = 3:1:2)", "defect": "one added H", "series": "Added H atoms in amorphous In–Mg–Zn oxide (In:Mg:Zn = 3:1:2), from site to site", "method": "Plane-wave PAW DFT in our DFT code, at the one k-point (¼, ¼, ¼) and at the film's own fixed lattice. r²SCAN found the structures, with the middle of a smooth cutoff at 330 eV in the searches and then at 540 eV. HSE06, DD-PBE0 and HISS are single points at those structures, at 510 eV. DD-PBE0 has 1/ε∞ = 0.265 of exact exchange, by the film's calculated ε∞, and HISS is a double range-separated hybrid. An even number of electrons was relaxed without spin, and then tested for a lower magnetic state in r²SCAN, but in the hybrids only at saddles with a narrow gap. \"HSE06, relaxed\" is no single point, but has each structure converged again in HSE06. At each charge DFT relaxed starting structures about the site, and for a full shell that stayed there a learned potential proposed more. The lowest form at the site was taken, which needn't be the lowest in the cell. Where hops were searched, it then settled, step by step, into any lower minimum that it reaches with its electrons kept, either over less than 0.2 eV or, if that minimum is no hop away, by a way no higher than its lowest hop. Values are for the settled form unless they say otherwise. H was searched throughout one sphere, of radius 3.5 Å about an O, so its forms lie at different places. At +1 it's a hydroxyl. At −1 it was searched as H⁻ on metal, and separately as a hydroxyl beside two electrons that metals trap within 4.2 Å of the H, and a level takes the lower of those in each method unless it says otherwise. That second search mostly began by drawing two metals together as the O between them made way, or by making room for a lone pair on any Sn, Sb or Ge. It had no learned potential, hops or settling, so how fast its form arises is unknown, and charge 0 wasn't started from it. A hop moves an O or H by over 1.5 Å to another site, or changes what an H is bonded to. It keeps any trapped electrons at every minimum and saddle on its way, and in r²SCAN has a barrier back of at least 0.15 eV. Its barrier is r²SCAN's highest saddle over the start, with no zero-point energy or correction for images. Where it has several, those within 0.1 eV of that one were tested too, and some lower ones, as where its prefactor is large. Its rate adds the waiting time over any of them that lengthens the wait by a quarter or more in some method. An untested one may still be the slowest. A rate is along that one way, and counts no time in any minimum but the start. A hop's end may fall further. A single hop may be undone, so these aren't the activation energies of diffusion. Climbing-image nudged elastic bands (NEBs) ran towards the likeliest neighbouring minima. A saddle was sought at each hump, and any that converged was relaxed down both sides, until saddles, or NEBs with no hump, joined the two ends, or a few rounds had run. The lowest hops found are given, with each sort of end in turn. Rates are from harmonic transition-state theory with quantum modes and no thermal expansion, times Skodje and Truhlar's tunnelling factor for a parabolic barrier. A prefactor is one saddle's rate divided by exp(−barrier/kT), so it includes the zero-point energy, which the barrier leaves out. Every method's rate has r²SCAN's prefactor, in which any other mode within 15 cm⁻¹ of zero counts as 15. The modes are the whole cell's, at the lower cutoff. Structures and charges are r²SCAN's. A metal counts as bonded to O and to H within 2.65 and 2.45 Å for In, 2.65 and 2.45 Å for Mg and 2.5 and 2.25 Å for Zn. A bond to O is broken or made if it passes that by 0.15 Å on both sides. Coordinates are in Å from the O, the vacant site, the H or the middle of two H.", "film's_making": "The film is modelled by 6 cubic and periodic cells of 162 atoms, with no surface and no hydrogen of their own. They're fully oxidised (In at +3, Mg at +2, Zn at +2), so no cation dopes them, and they have no carriers. A learned potential cooled each from a melt, at 30 K/ps from 1,900 to 700 K, at no pressure. Its cations began mixed at random, and cells so small can't show whether they would separate. 1 more of this film's cells was dropped for beginning to crystallise. r²SCAN relaxed the cells to zero pressure, though a cube keeps a shear stress, mostly of 1 to 2 GPa, and aged them: it put a vacancy (neutral, and +2) or a proton at each O, or a hydride beside each metal atom, relaxed, undid that and relaxed again, and kept forms that were over 0.04 eV lower with no O–O or metal–metal bond. A wider search can still find lower ones. A sputtered or ALD film isn't made so, and its structure may differ.", "known_errors": "A random sample of defects was repeated, across some tens of amorphous oxides of In or Sn with various other cations. At the same structures, 55 r²SCAN barriers differed in VASP by 0.04 eV (root mean square; 5% of their mean). Against the RPA at the same structures, 227 barriers differed by 14% of their mean in r²SCAN, 8% in HSE06, 7% in DD-PBE0 and 18% in HISS (root mean squares). On average r²SCAN's were 7% lower, and HISS's 7% higher. The following tests are of the same methods in amorphous In–Ga–Zn oxides, and not in this film. At 34 sites r²SCAN's search was repeated with twice the effort and another seed. Of their 50 lowest barriers, 37 stayed within 0.05 eV. The rest moved by a median of 24%, and three several-fold, mostly as the defect began in another form. At the full cutoff and with opposite finite differences, 12 hops' r²SCAN prefactors moved by 0.08 of a decade (root mean square; 20%), but the harmonic approximation itself wasn't tested. Converged again in cells eight times as large, in r²SCAN at the lower cutoff, 61 barriers moved by 0.10 eV (root mean square; 12% of their mean), and most where the defect rearranges the film widely. Nine more had saddles whose filled level lay over r²SCAN's conduction edge or within 0.3 eV of it, and at least four of those ionised. Even with their electrons kept at the defect, the nine fell by 25% on average (17% in HSE06 at those structures), and two by over 75%. ", "lab_check": "Nothing that this method gives for defects in this film has been checked against measurements. Against six measured amorphous oxides with Sn or Mg, HSE06's gaps were on average 31% too narrow, and HISS's and DD-PBE0's 12 and 15% off (root mean squares). What follows is of the same method in oxides of In, Ga and Zn alone. We found no measurement of single hops in a film, or of H⁻'s, so only H⁺'s long-range diffusion was tested. For H⁺ in crystalline In₂O₃, HSE06's diffusivity at 450 °C was 6 times the measured one, within our bar of 30 times, but its activation energy was 44% (0.21 eV) too high, which misses our bar of 25%. In amorphous InGaZnO₄, HSE06's diffusivity (a geometric mean of eight cells) was off from four measured ones by a factor of 12 (from the logarithms' root mean square), within the bar of 30, being about 12 times too low at 100 °C and 19 times too high at 400. Its activation energy was 54% (0.44 eV) over the slope through those four, which misses the bar of 25%, and the other methods' were 46 to 68% over. The search was widened after the first comparison, in which HSE06 had a factor of 14 and 61%. The four are from one study, by way of a later paper's figure, of films rich in H whose ratio we took to be 1:1:1, and don't lie on one line: deuterium's slope up to 200 °C is 0.89 eV, and H's from 300 °C is 1.29. In crystalline ZnO, where we set no bar as measured slopes disagree, HSE06's diffusivity at 300 °C was about 85 times two measured ones, which traps may lower. Models of films' anneals and transistors' drift that were built on like calculations have missed their tests against measurements.", "cell": {"atoms": "In36 Mg12 Zn24 O90", "side_Å": 12.83, "film's_density_g/cm³": 5.93}, "site": "cell 4, site 116, an O that was chosen at random, apart from its cell's others", "charges": [{"charge": "+1", "start": {"hydrogen_is": "a hydroxyl", "hydrogen": [{"nearest_O_Å": 0.997, "next_O_Å": 1.64, "between_those_O_Å": 2.6, "nearest_O's_metals": "In at 2.18 Å (6 O), In at 2.19 Å (6 O), Mg at 2.38 Å (6 O)", "Bader_charge_e": 0.59}]}, "search": "18 relaxations at neighbouring places, 50 NEBs and 59 saddles", "hops": [{"hop": "the proton moves to another O", "saddles_on_the_way": 1, "H_moves_Å": [2.61], "film's_change": {"furthest_move": "Zn by 0.52 Å", "move_over_0.5_Å": "1 Zn", "bonds_broken": "1 Zn–O"}, "saddle": {"its_unstable_mode_moves_most": "H", "hydrogen": [{"nearest_O_Å": 0.967, "next_O_Å": 2.08, "between_those_O_Å": 2.93, "nearest_O's_metals": "Zn at 2.02 Å (4 O), In at 2.09 Å (5 O), Mg at 2.60 Å (6 O)", "Bader_charge_e": 0.55}], "atoms_within_3.5_Å_of_the_moving_H_xyz": "H 0.00 0.00 0.00; O -0.92 -0.04 -0.29; O 1.68 1.23 0.16; Mg 0.15 1.53 1.47; O 0.56 -0.52 2.09; Zn 2.19 -0.39 -0.64; In -1.17 -2.08 -0.68; Zn -2.03 1.60 -0.65; O -0.65 2.82 0.03; Zn 1.04 2.59 -1.02; O 2.14 -2.20 -0.18; O -0.49 -1.43 -2.72; O -2.08 -2.15 1.30; In -1.30 -0.88 2.99; O -1.25 1.38 2.85; O 2.37 -0.20 -2.52", "imaginary_wavenumber_cm⁻¹": 480}, "end": {"hydrogen_is": "a hydroxyl", "hydrogen": [{"nearest_O_Å": 0.966, "next_O_Å": 2.27, "between_those_O_Å": 2.8, "nearest_O's_metals": "In at 2.13 Å (5 O), Zn at 2.14 Å (5 O), Mg at 2.21 Å (6 O)", "Bader_charge_e": 0.54}]}, "end_over_the_start_eV": {"r²SCAN": 0.49, "HSE06": 0.56, "DD-PBE0": 0.56, "HISS": 0.6}, "barrier_eV": {"r²SCAN": 0.76, "HSE06": 0.81, "DD-PBE0": 0.82, "HISS": 0.87}, "barrier's_range_across_methods": {"eV": 0.11, "percent_of_their_mean": 13}, "zero-point_change_eV": -0.04, "rates": {"100 °C": {"prefactor_THz": 100.0, "log10_of_the_rate_per_second": {"r²SCAN": 3.7, "HSE06": 3.0, "DD-PBE0": 2.9, "HISS": 2.3}, "range_in_decades": 1.5, "H's_rate_over_D's": 1.4}, "250 °C": {"prefactor_THz": 95.0, "log10_of_the_rate_per_second": {"r²SCAN": 6.7, "HSE06": 6.1, "DD-PBE0": 6.1, "HISS": 5.6}, "range_in_decades": 1.1, "H's_rate_over_D's": 1.3}, "400 °C": {"prefactor_THz": 96.0, "log10_of_the_rate_per_second": {"r²SCAN": 8.3, "HSE06": 7.9, "DD-PBE0": 7.8, "HISS": 7.5}, "range_in_decades": 0.8, "H's_rate_over_D's": 1.3}}, "notes": ["At the end, relaxing in HSE06 led to another structure, with a move of 0.7 Å, so that has no value."]}, {"hop": "the proton moves to another O", "saddles_on_the_way": 3, "at_the_highest": "a rearrangement on the way", "H_moves_Å": [4.75], "film's_change": {"furthest_move": "Zn by 1.95 Å", "move_over_0.5_Å": "4 Zn and 1 O", "bonds_broken": "2 In–O and 7 Zn–O", "bonds_made": "4 Zn–O"}, "saddle": {"its_unstable_mode_moves_most": "O", "hydrogen": [{"nearest_O_Å": 0.985, "next_O_Å": 1.81, "between_those_O_Å": 2.61, "nearest_O's_metals": "Zn at 2.16 Å (4 O), In at 2.21 Å (5 O), In at 2.38 Å (5 O), Mg at 2.61 Å (6 O)", "Bader_charge_e": 0.58}], "moving_O's_metals": "Zn at 1.99 Å (4 O), In at 2.12 Å (6 O), In at 2.25 Å (5 O)", "atoms_within_3.5_Å_of_the_moving_O_xyz": "O 0.00 0.00 0.00; Zn -0.75 -1.73 -0.66; In -0.26 0.43 2.05; In 1.17 1.82 -0.61; Zn 1.90 -1.74 0.33; O -0.80 2.37 -0.81; In -2.41 1.08 -0.57; O 1.47 -1.03 2.09; O 1.87 1.82 1.37; O -0.89 -1.32 -2.55; O -2.42 0.84 1.69; O -1.08 -2.75 0.97; O 1.20 -2.80 -1.14", "imaginary_wavenumber_cm⁻¹": 72}, "end": {"hydrogen_is": "a hydroxyl", "hydrogen": [{"nearest_O_Å": 0.993, "next_O_Å": 1.72, "between_those_O_Å": 2.7, "nearest_O's_metals": "In at 2.12 Å (5 O), In at 2.19 Å (5 O), Mg at 2.39 Å (6 O)", "Bader_charge_e": 0.61}]}, "end_over_the_start_eV": {"r²SCAN": 0.36, "HSE06": 0.36, "DD-PBE0": 0.37, "HISS": 0.41}, "barrier_eV": {"r²SCAN": 1.22, "HSE06": 1.16, "DD-PBE0": 1.15, "HISS": 1.1}, "barrier's_range_across_methods": {"eV": 0.12, "percent_of_their_mean": 10}, "zero-point_change_eV": 0.03, "other_saddles_that_slow_it": [{"over_r²SCAN's_highest_eV": {"r²SCAN": -0.02, "HSE06": 0.02, "DD-PBE0": 0.02, "HISS": 0.07}, "imaginary_wavenumber_cm⁻¹": 54, "zero-point_change_eV": 0.01, "prefactor_THz": {"100 °C": 84.0, "250 °C": 110.0, "400 °C": 130.0}}], "rates": {"100 °C": {"prefactor_THz": 88.0, "log10_of_the_rate_per_second": {"r²SCAN": -2.7, "HSE06": -2.1, "DD-PBE0": -2.1, "HISS": -1.8}, "range_in_decades": 0.9, "H's_rate_over_D's": 0.9}, "250 °C": {"prefactor_THz": 120.0, "log10_of_the_rate_per_second": {"r²SCAN": 2.1, "HSE06": 2.5, "DD-PBE0": 2.6, "HISS": 2.8}, "range_in_decades": 0.6, "H's_rate_over_D's": 0.9}, "400 °C": {"prefactor_THz": 140.0, "log10_of_the_rate_per_second": {"r²SCAN": 4.8, "HSE06": 5.1, "DD-PBE0": 5.1, "HISS": 5.3}, "range_in_decades": 0.5, "H's_rate_over_D's": 0.9}}, "notes": ["Its rates, and H's over D's (in r²SCAN), count the other saddle given too, while the barrier and the prefactor beside them are those of r²SCAN's highest alone. A height over it is from single points at both saddles, as the search left them, with spin tested only at a narrow gap."]}, {"hop": "the proton moves to another O", "saddles_on_the_way": 1, "H_moves_Å": [1.67], "film's_change": {"furthest_move": "Zn by 0.76 Å", "move_over_0.5_Å": "1 Zn", "bonds_broken": "1 In–O and 1 Zn–O"}, "saddle": {"its_unstable_mode_moves_most": "H", "hydrogen": [{"nearest_O_Å": 1.181, "next_O_Å": 1.34, "between_those_O_Å": 2.49, "nearest_O's_metals": "Zn at 2.05 Å (4 O), Mg at 2.12 Å (5 O), Mg at 2.18 Å (4 O), In at 2.44 Å (6 O)", "Bader_charge_e": 0.57}], "atoms_within_3.5_Å_of_the_moving_H_xyz": "H 0.00 0.00 0.00; O 0.68 -0.52 -0.82; O -0.41 0.58 1.14; In 1.34 -0.55 1.53; Zn 0.29 1.28 -1.72; O -1.64 1.46 -1.12; In -2.20 -0.52 -1.40; Mg 0.42 -2.61 -0.56; Mg -0.86 2.58 0.52; O 0.06 -2.36 1.45; O 0.81 2.75 -0.61; O 2.73 0.88 0.79; O -1.57 -2.45 -0.92; O -3.12 -0.64 0.58; In -2.33 0.51 2.24; Mg 2.55 -1.06 -1.78; Mg -2.08 -2.35 1.04", "imaginary_wavenumber_cm⁻¹": 1071}, "end": {"hydrogen_is": "a hydroxyl", "hydrogen": [{"nearest_O_Å": 0.985, "next_O_Å": 1.94, "between_those_O_Å": 2.91, "nearest_O's_metals": "Mg at 2.07 Å (4 O), Zn at 2.15 Å (4 O), Mg at 2.15 Å (5 O)", "Bader_charge_e": 0.57}]}, "end_over_the_start_eV": {"r²SCAN": 1.19, "HSE06": 1.19, "DD-PBE0": 1.2, "HISS": 1.21}, "barrier_eV": {"r²SCAN": 1.35, "HSE06": 1.39, "DD-PBE0": 1.41, "HISS": 1.49}, "barrier's_range_across_methods": {"eV": 0.14, "percent_of_their_mean": 10}, "zero-point_change_eV": -0.14, "rates": {"100 °C": {"prefactor_THz": 1400.0, "log10_of_the_rate_per_second": {"r²SCAN": -3.1, "HSE06": -3.7, "DD-PBE0": -3.9, "HISS": -5.0}, "range_in_decades": 1.9, "H's_rate_over_D's": 2.4}, "250 °C": {"prefactor_THz": 530.0, "log10_of_the_rate_per_second": {"r²SCAN": 1.7, "HSE06": 1.3, "DD-PBE0": 1.2, "HISS": 0.3}, "range_in_decades": 1.3, "H's_rate_over_D's": 2.1}, "400 °C": {"prefactor_THz": 330.0, "log10_of_the_rate_per_second": {"r²SCAN": 4.4, "HSE06": 4.1, "DD-PBE0": 4.0, "HISS": 3.3}, "range_in_decades": 1.0, "H's_rate_over_D's": 1.9}}}], "notes": ["At the start, relaxing in HSE06 led to another structure, with a move of 0.6 Å, so that has no value."]}, {"charge": "−1", "start": {"hydrogen_is": "H on metal", "hydrogen": [{"nearest_O_Å": 2.424, "its_metals": "Zn at 1.68 Å (3 O), In at 1.78 Å (4 O)", "Bader_charge_e": -0.4}]}, "search": "22 relaxations at neighbouring places, 21 NEBs and 29 saddles", "hops": [{"hop": "from H on metal to a hydroxyl", "saddles_on_the_way": 1, "H_moves_Å": [2.27], "film's_change": {"furthest_move": "Zn by 1.00 Å", "move_over_0.5_Å": "1 Zn, 2 O and 1 Mg", "bonds_broken": "1 In–O, 1 Mg–O and 1 Zn–O", "bonds_made": "1 Mg–O and 1 Zn–O"}, "saddle": {"its_unstable_mode_moves_most": "H", "hydrogen": [{"nearest_O_Å": 1.534, "its_metals": "In at 1.84 Å (4 O)", "Bader_charge_e": -0.02}], "atoms_within_3.5_Å_of_the_moving_H_xyz": "H 0.00 0.00 0.00; O -0.81 1.21 0.48; In 0.12 -1.79 -0.43; Zn -2.29 0.36 -0.52; In 0.65 2.71 -0.06; Zn 1.67 0.04 -2.31; Zn 0.38 1.14 2.63; O -2.07 -1.34 -1.55; O 1.25 1.86 -1.91; O 1.82 -2.57 0.84; O 1.40 2.45 1.80; Zn 0.77 -2.19 2.51; O -3.31 -0.62 0.84; Zn -1.88 2.26 1.87; O -1.17 -3.27 0.35", "imaginary_wavenumber_cm⁻¹": 808}, "end": {"hydrogen_is": "a hydroxyl", "hydrogen": [{"nearest_O_Å": 0.969, "next_O_Å": 2.8, "between_those_O_Å": 2.92, "nearest_O's_metals": "Zn at 2.04 Å (4 O), Zn at 2.04 Å (4 O), In at 2.29 Å (5 O)", "Bader_charge_e": 0.55}], "trapped_electrons": {"of_the_highest_filled_level": "In with 4 O has 24% (and gains 0.82 e), Zn with 3 O has 14% (and gains 0.21 e)", "closest_of_those_metals": "In–Zn at 2.64 Å, against 3.39 in the perfect film"}}, "end_over_the_start_eV": {"r²SCAN": -0.42, "HSE06": -0.45, "DD-PBE0": -0.43, "HISS": -0.25, "HSE06, relaxed": -0.46}, "barrier_eV": {"r²SCAN": 0.76, "HSE06": 0.8, "DD-PBE0": 0.82, "HISS": 0.98, "HSE06, relaxed": 0.8}, "barrier's_range_across_methods": {"eV": 0.22, "percent_of_their_mean": 27}, "zero-point_change_eV": -0.11, "rates": {"100 °C": {"prefactor_THz": 960.0, "log10_of_the_rate_per_second": {"r²SCAN": 4.8, "HSE06": 4.2, "DD-PBE0": 3.9, "HISS": 1.7, "HSE06, relaxed": 4.1}, "range_in_decades": 3.0, "H's_rate_over_D's": 2.7}, "250 °C": {"prefactor_THz": 410.0, "log10_of_the_rate_per_second": {"r²SCAN": 7.3, "HSE06": 6.9, "DD-PBE0": 6.7, "HISS": 5.2, "HSE06, relaxed": 6.9}, "range_in_decades": 2.2, "H's_rate_over_D's": 2.0}, "400 °C": {"prefactor_THz": 280.0, "log10_of_the_rate_per_second": {"r²SCAN": 8.8, "HSE06": 8.5, "DD-PBE0": 8.3, "HISS": 7.1, "HSE06, relaxed": 8.4}, "range_in_decades": 1.7, "H's_rate_over_D's": 1.7}}, "notes": ["At the end, in r²SCAN, the highest filled level lies over the conduction edge or within 0.3 eV of it, so in a larger cell the band may take its electrons."]}, {"hop": "H moves among the metals", "saddles_on_the_way": 2, "H_moves_Å": [2.91], "film's_change": {"furthest_move": "O by 1.27 Å", "move_over_0.5_Å": "3 O and 1 Zn", "bonds_broken": "3 In–O and 3 Zn–O", "bonds_made": "1 In–O and 1 Zn–O"}, "saddle": {"its_unstable_mode_moves_most": "H", "hydrogen": [{"nearest_O_Å": 2.451, "its_metals": "In at 1.94 Å (4 O), Zn at 2.18 Å (3 O)", "Bader_charge_e": -0.48}], "atoms_within_3.5_Å_of_the_moving_H_xyz": "H 0.00 0.00 0.00; In -1.32 1.41 0.16; Zn -0.05 -0.36 -2.15; Zn 1.18 -2.05 0.21; O -0.70 1.42 -1.87; O 1.55 -1.17 -1.64; O -2.60 -0.26 0.27; Zn 2.57 0.20 -0.74; O 2.41 -0.79 1.04; O -0.43 -2.73 0.84; O -0.81 1.96 2.05; In -2.13 -2.22 -0.25; O 2.28 2.02 -1.11; Zn -1.46 0.60 3.07", "imaginary_wavenumber_cm⁻¹": 164}, "end": {"hydrogen_is": "H on metal", "hydrogen": [{"nearest_O_Å": 2.654, "its_metals": "Zn at 1.71 Å (3 O), In at 1.99 Å (4 O)", "Bader_charge_e": -0.47}]}, "end_over_the_start_eV": {"r²SCAN": 0.95, "HSE06": 1.04, "DD-PBE0": 1.05, "HISS": 1.13, "HSE06, relaxed": 1.03}, "barrier_eV": {"r²SCAN": 1.21, "HSE06": 1.22, "DD-PBE0": 1.23, "HISS": 1.32, "HSE06, relaxed": 1.22}, "barrier's_range_across_methods": {"eV": 0.11, "percent_of_their_mean": 9}, "zero-point_change_eV": -0.07, "rates": {"100 °C": {"prefactor_THz": 120.0, "log10_of_the_rate_per_second": {"r²SCAN": -2.3, "HSE06": -2.4, "DD-PBE0": -2.6, "HISS": -3.8, "HSE06, relaxed": -2.4}, "range_in_decades": 1.4, "H's_rate_over_D's": 1.6}, "250 °C": {"prefactor_THz": 78.0, "log10_of_the_rate_per_second": {"r²SCAN": 2.2, "HSE06": 2.1, "DD-PBE0": 2.0, "HISS": 1.2, "HSE06, relaxed": 2.2}, "range_in_decades": 1.0, "H's_rate_over_D's": 1.4}, "400 °C": {"prefactor_THz": 64.0, "log10_of_the_rate_per_second": {"r²SCAN": 4.7, "HSE06": 4.7, "DD-PBE0": 4.6, "HISS": 3.9, "HSE06, relaxed": 4.7}, "range_in_decades": 0.8, "H's_rate_over_D's": 1.3}}}]}], "note_on_the_runs": "A run of rough relaxations has up to four, with the time of all and the steps of the longest.", "run_times": ["rough r²SCAN relaxations of a search, in our DFT code, 12 runs (163 atoms): 102 to 1,321 s each on 4 vCPUs (AMD EPYC, Intel Xeon).", "rough r²SCAN bands, with their saddles and descents, in our DFT code, 71 runs (163 atoms): 146 to 8,781 s each on 4 vCPUs (AMD EPYC, Intel Xeon).", "r²SCAN saddle search and single point, in our DFT code, 5 runs (163 atoms): 265 to 609 s each on 8 vCPUs (AMD EPYC, Intel Xeon).", "single points in HSE06, DD-PBE0, HISS, with the search for lower states, in our DFT code, 10 runs (163 atoms): 598 to 1,318 s each on 16 vCPUs (AMD EPYC, Intel Xeon).", "HSE06 saddle search and single point, in our DFT code, 5 runs (163 atoms): 657 to 1,346 s each on 16 vCPUs (AMD EPYC, Intel Xeon).", "r²SCAN relaxation and single point, in our DFT code, 5 runs (163 atoms): 257 to 641 s each on 8 vCPUs (Intel Xeon).", "HSE06 relaxation and single point, in our DFT code, 5 runs (163 atoms): 403 to 923 s each on 16 vCPUs (AMD EPYC, Intel Xeon).", "the whole cell's rough r²SCAN force constants, by finite differences, in our DFT code, 8 runs (163 atoms): 192 to 261 s each on one H100.", "single points in r²SCAN, HSE06, DD-PBE0, HISS, with the search for lower states, in our DFT code, 2 runs (163 atoms): 41 to 50 s each on one H100."]}